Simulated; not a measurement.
{"formula": "Sn3Te2Se", "space_group": "Immm", "property": "Bader charges", "method": {"name": "r²SCAN+rVV10, with Bader's analysis of the density", "program": "our DFT code", "known_error": "In our tests on over 100 crystals, our DFT code's and VASP's mean charges of an element differed by 0.01 e in the median, and by about 0.3 e at most, in perchlorates, where our DFT code's match a calculation with all the electrons."}, "notes": ["A Bader charge is not an oxidation state: in a salt it's usually smaller, and in an alloy it also counts how the atoms share the space.", "Our own script averages the atoms' charges, and gives any maximum of the density on a bond between two like atoms of a non-metal or metalloid to those atoms.", "Electrons between the atoms, as in an electride, count as an atom's unless the density has a maximum there.", "The values leave out spin–orbit coupling.", "The remaining notes are on the crystal's structure and ground state.", "The ground state's two gaps alone don't show whether spin–orbit coupling has inverted the bands."], "caution": "The crystal's structure or ground state is in some doubt; see the notes after the results.", "structure": {"cell": {"a": 4.396, "b": 6.24, "c": 13.161}, "sites": [["Sn", "2a", 0, 0, 0], ["Sn", "4i", 0, 0, 0.3438], ["Te", "4j", 0.5, 0, 0.1712], ["Se", "2d", 0.5, 0, 0.5]], "relaxed_in": "r²SCAN+rVV10", "starting_structure": "a calculated one from the Alexandria database"}, "values": {"mean_charges_e": {"Sn": 0.76, "Te": -0.69, "Se": -0.89}, "mean_basin_volumes_Å3": {"Sn": 25.2, "Te": 36.9, "Se": 31.2}}, "ground_state": {"method": "r²SCAN+rVV10", "program": "our DFT code", "energy_above_hull_meV_per_atom": 29, "magnetic_order": "none"}, "notes_on_the_results": {"notes": ["The remaining notes are on the crystal's structure and ground state.", "Another structure of this formula, one from the Materials Project in space group P-3m1, lies 9 meV per atom below the crystal.", "The ground state's bands, in r²SCAN+rVV10, touch or overlap only slightly, and that functional can close a real gap."]}, "run_times": {"this_property": ["Our DFT code, r²SCAN+rVV10 single point with Bader charges (6 atoms, 192 k-points): 16 s on 4 vCPUs (Intel Xeon)."]}}